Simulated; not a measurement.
{"formula": "La2MnAgN", "space_group": "P4/mmm", "property": "magnetocrystalline anisotropy and orbital moments", "method": {"name": "r²SCAN with spin–orbit coupling, in the projected form, by second variation, summed by tetrahedra", "program": "dft", "known_error": "On 20 ferromagnetic metals in our tests, given their measured structures and orders, it had the measured easy direction for 16 and the anisotropy constant within a factor of two for 10, but another order can reverse its sign. r²SCAN has no unique form for spins that can tilt. On 60 random magnets with small cells, in the DFT code but with smearing, older PAW data and coarser k-meshes, the spin–orbit part in its multicollinear form, which we trust less, differed from the projected form's by a median of 21%, and had the other sign for 6. In the projected form, second variation came within 10% of self-consistent runs for 56 of the 58 of those that had both."}, "notes": ["In the calculated order, spins are opposed in all of the Mn–Mn pairs at 3.82 Å and in none at 5.32 Å. The real crystal's pattern can be another.", "The anisotropy is for 0 K, and includes the dipolar energy. We haven't tested the orbital moments against measurements.", "The remaining notes are on the crystal's structure and ground state.", "r²SCAN can give a metal moments that are too large, or that the real one lacks, and can choose the wrong order."], "structure": {"cell": {"a": 5.317, "c": 3.818}, "sites": [["La", "2e", 0, 0.5, 0.5], ["Mn", "1a", 0, 0, 0], ["Ag", "1c", 0.5, 0.5, 0], ["N", "1b", 0, 0, 0.5]], "relaxed_in": "r²SCAN", "starting_structure": "a calculated one from the Alexandria database"}, "values": {"anisotropy_constant_MJ_per_m3": -0.42, "anisotropy_energy_meV_per_magnetic_atom": -0.28, "easy_plane_at_right_angles_to": "c", "direction_is_clear_of_the_k_point_error": true, "orbital_moments_μB": {"spins along c": {"Mn": -0.007, "Ag": -0.002}, "spins along a": {"Mn": 0.004, "Ag": -0.001}}}, "ground_state": {"method": "r²SCAN", "program": "dft", "energy_above_hull_meV_per_atom": 3, "magnetic_order": "antiferromagnetic"}, "notes_on_the_results": {"notes": ["Spin–orbit coupling is added to the collinear state by second variation. In r²SCAN the spin moments within atomic spheres are Mn ±2.89, Ag ±0.04 μB.", "The spins lie in the plane at right angles to c. Along c they cost 0.282 meV per magnetic atom more, so K = −0.42 MJ/m³, to within about 0.01 from the k-points and how they are summed.", "In meV per magnetic atom, the energy along a less that along c is made of −0.270 from spin–orbit coupling in second variation with smearing, +0.018 from removing the smearing and −0.030 from the dipolar fields between the atoms (without a sample's shape). Half the change in each element's spin–orbit energy is La +0.041, Mn −0.360, Ag +0.046, N +0.002. That splits what two elements cause together equally between them, and would add up to the first part if second order were exact.", "Orbital moments are means over a site's atoms, projected on orthogonalised (Löwdin) atomic orbitals, in second variation, and positive where parallel to the atom's spin.", "The dipolar part is summed over the spin density of the run without spin–orbit coupling. It leaves out each atom's field on itself, taking an atom to be all the points that lie nearest to it. With touching spheres as the atoms, it would be −0.058 meV per magnetic atom, in place of −0.030.", "In its projected form, r²SCAN sees the spin density only along the direction that is being tested, so a tilt of the spins away from that direction has no exchange field.", "The finest k-mesh has 1,960 points. The directions' energies are summed on it by tetrahedra, which have no smearing but converge more slowly with the k-mesh. The density, the spin and orbital moments and the elements' shares have a Gaussian smearing of 0.1 eV. The PAW data and the cutoff, of 561 eV, are the defaults of the DFT code."]}, "run_times": {"this_property": ["r²SCAN single point (10 atoms, 245 k-points, spin-polarised): 46 s on 4 vCPUs (Intel Xeon).", "NumPy and SciPy, dipolar sum over the spin density: 10 s on 4 vCPUs (Intel Xeon).", "r²SCAN single point with force-theorem magnetic anisotropy, continued from the converged state (10 atoms, 245 k-points, 1,960-point k-mesh for the non-self-consistent bands, spin-polarised): 9.7 min on 4 vCPUs (Intel Xeon).", "Together these used 43 vCPU-minutes."]}}